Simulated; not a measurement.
{"material": "amorphous SiO₂/largely crystalline HfO₂ with an oxide layer of 50% La and 50% Na, at 10.9×10¹⁴ cations/cm²", "family": "thinner and thicker dipole layers between amorphous silica and largely crystalline hafnia", "design": {"dopant": "Na", "codopant": "La", "share": 50, "cations": 12}, "added_cations_1e14_per_cm2": {"La": 5.44, "Na": 5.44}, "method": "Learned potentials made this structure. NEP89 quenched the two films, and PET-MAD relaxed them, and then, with every mass set to 25 u, melted the middle of the stack at 5000 K, held it at 3200 K for 4.5 ps, cooled it to 1400 K in 9 ps and then to 100 K, and relaxed it. r²SCAN at 500 eV (PAW, Γ point, dipole correction) then relaxed it for up to 12 steps, towards 0.12 eV/Å. Atoms tagged 0 stayed where the potentials put them, and those tagged 2 moved as one body. The undoped stacks' and crystalline oxides' values were calculated beforehand in the DFT code, with the same PAW files. A threshold shift is the vacuum step of a blank, which is the same stack with a layer of HfO₂, less this stack's. The blank's layer has as many cations as this one. What HSE06 adds to the blank is taken from a blank with eight. No cell was tested for whether bonds still join the silica to the hafnia.", "check_against_measurements": "At this dose the method failed its check. With La, Al and Y, mean shifts from the blank were 0.37 V off, where predicting no shift gives 0.29, though the three came out in the measured order. From the stack with no layer, which wasn't the check's zero, they were 0.20 V off. The measured values were interpolated or scaled from other doses, and the other elements and quantities are unchecked at this one. Measured with La alone, in other stacks: −55 mV for each 10¹⁴/cm² (Suarez-Segovia et al., IEEE Electron Device Letters), and −0.35 V from a cap of unknown dose (Sato et al., VLSI Symposium 2008). No measured shift was compared for Na.", "limits": "There is no silicon channel, gate metal or fixed charge, and the layer was put at the interface by hand. The potentials have no explicit long-range electrostatics. PET-MAD's energies favour large dipoles more than r²SCAN's do, so it probably exaggerates differences between layers. The slab's free faces can set its gap. The melt's height is fixed by an assumed volume for each oxide, which the added thickness mostly repeats.", "note": "This is one small glass. Its step scatters from glass to glass by 0.6 to 1.2 V, depending on the layer, so only the mean of many is a prediction. A state's shares are as the DFT code divides it among the atoms, and another division would give other shares.", "zero_of_the_shifts": "The blank only adds HfO₂ to HfO₂, which should shift nothing, yet its vacuum step lies 0.41 ± 0.05 V from that of the stack with no layer, for an unknown cause. So the zero of these shifts is unsure by about that much, and those from the blank were mostly more negative than the measured ones.", "threshold_shift_of_all_cells_V": {"mean": -1.613, "standard_error": 0.081, "cells": 126, "mean_from_the_stack_with_no_layer": -1.198}, "r2SCAN": {"vacuum_step_hafnia_less_silica_eV": -0.118, "slab_gap_eV": 3.65, "highest_filled_state_shares": {"O": 0.92, "Si": 0.0, "Hf": 0.02, "Na": 0.01, "La": 0.05}, "lowest_empty_state_shares": {"O": 0.68, "Si": 0.26, "Hf": 0.0, "Na": 0.05, "La": 0.01}, "threshold_shift_V": -1.772, "largest_force_left_eV_per_angstrom": 0.096, "dopants": {"La": {"effective_coordination_number": 4.91, "oxygen_bond_angstrom": 2.394, "share_of_its_oxygens_on_Si": 0.52, "share_of_its_oxygens_on_Hf": 0.44}, "Na": {"effective_coordination_number": 4.05, "oxygen_bond_angstrom": 2.368, "share_of_its_oxygens_on_Si": 0.52, "share_of_its_oxygens_on_Hf": 0.48}}, "Si_O_Si_bridges": 42, "oxygens_on_one_Si": 12, "O_O_bonds": 0}, "structure_from_the_learned_potentials": {"cell_angstrom": [10.5, 10.5, 30.0], "elements": "O Si O O O O O O Si Si O O O Si O O O Si O O Si O O O Si Si O Si Si Si Si O O O O O O Si Si O Si O Si O O O O O Si Si O O O Si O O O Si O O Si O Si O O Si Si O O O O O Hf O O O Hf O O O O O O O O O Hf O Hf O O O O O O O Hf O O O O O Hf O Hf O O O Hf O Hf Hf Hf O O O Hf O Hf Hf O O O Hf Hf O Hf O Hf O O Hf O O O Hf O Hf Hf Hf O Hf O O Na O Na O La Na O La O O O O O La O Na O La La La O Na O Na", "tags": "110000110001111101010001101100011000100010010101110001001001010101101000212111222211222212122122111221111212222212121111211221222122111112122111111111111111111111111111", "positions_angstrom": [[10.063, 4.025, 12.174], [0.718, 1.232, 9.317], [7.84, 9.416, 5.72], [8.157, 5.403, 7.509], [1.144, 0.239, 5.966], [3.814, 4.537, 5.707], [7.53, 9.012, 10.209], [6.806, 0.944, 9.783], [5.002, 1.686, 6.242], [2.759, 5.348, 6.669], [5.724, 2.92, 5.496], [8.17, 10.484, 13.926], [4.917, 9.659, 10.279], [5.255, 8.101, 14.102], [6.48, 4.32, 12.034], [3.849, 3.777, 12.002], [7.448, 3.324, 9.017], [9.985, 5.455, 11.31], [1.737, 1.59, 8.088], [3.712, 0.901, 11.887], [8.158, 5.497, 5.881], [0.932, 2.723, 5.768], [3.029, 6.828, 6.088], [9.293, 5.024, 9.85], [1.082, 9.451, 11.259], [9.995, 9.21, 8.772], [10.41, 8.647, 10.273], [0.326, 2.616, 11.893], [6.322, 9.556, 6.286], [4.019, 7.942, 6.704], [8.679, 4.283, 8.559], [4.998, 5.551, 10.138], [8.977, 6.382, 12.159], [1.177, 5.092, 6.568], [6.14, 9.698, 7.903], [0.122, 8.522, 5.723], [9.782, 1.505, 12.447], [4.744, 5.787, 8.566], [5.435, 4.437, 5.95], [9.903, 0.354, 8.821], [5.188, 4.202, 11.143], [5.652, 0.36, 5.625], [0.051, 3.935, 6.346], [4.064, 2.238, 14.163], [9.838, 3.474, 7.741], [5.172, 2.961, 10.095], [8.956, 8.503, 7.759], [1.445, 0.27, 10.382], [4.044, 9.817, 11.65], [6.214, 2.28, 9.107], [4.578, 7.365, 8.14], [5.369, 8.294, 5.872], [9.338, 4.465, 5.392], [9.161, 1.257, 14.004], [8.583, 6.984, 5.481], [2.973, 9.179, 6.613], [0.332, 2.504, 10.244], [1.333, 9.26, 6.57], [5.412, 1.902, 7.787], [5.176, 8.844, 15.573], [9.041, 8.372, 6.137], [1.774, 6.223, 17.361], [1.845, 1.586, 6.469], [0.292, 9.505, 12.607], [5.596, 4.886, 7.513], [3.409, 2.29, 12.731], [6.37, 9.862, 9.538], [3.397, 1.702, 6.059], [0.999, 5.958, 11.2], [3.217, 5.222, 8.252], [0.969, 8.95, 8.127], [6.674, 5.241, 5.252], [6.368, 7.754, 24.322], [6.486, 9.188, 20.606], [10.324, 6.015, 24.695], [3.734, 6.152, 21.046], [7.89, 9.7, 19.286], [1.194, 2.787, 20.514], [2.266, 9.511, 24.742], [5.071, 9.503, 24.692], [2.585, 4.256, 22.918], [10.366, 4.267, 22.732], [3.972, 9.484, 21.136], [4.16, 2.4, 20.93], [2.267, 6.005, 24.736], [7.841, 0.757, 22.931], [6.367, 0.754, 24.318], [7.513, 9.508, 24.748], [10.307, 4.286, 20.59], [10.372, 0.758, 22.735], [6.647, 9.598, 17.759], [10.317, 2.518, 24.686], [2.591, 0.756, 22.927], [4.21, 7.8, 18.749], [5.122, 7.748, 22.734], [7.844, 7.761, 22.938], [4.548, 9.35, 17.445], [6.08, 4.199, 15.382], [9.487, 9.58, 21.078], [5.114, 4.253, 22.726], [2.261, 2.51, 24.737], [7.928, 2.29, 17.082], [5.138, 0.553, 20.581], [10.193, 8.383, 16.306], [2.655, 2.198, 19.178], [10.374, 7.772, 22.742], [1.359, 8.152, 19.457], [7.838, 4.262, 22.925], [3.705, 6.005, 23.209], [7.508, 2.507, 24.737], [8.956, 6.011, 23.222], [1.117, 4.26, 24.315], [2.518, 6.46, 19.128], [5.12, 0.75, 22.731], [2.761, 9.636, 16.735], [5.07, 5.999, 24.687], [5.135, 7.715, 20.649], [9.13, 2.515, 21.05], [10.257, 7.634, 20.553], [0.413, 6.55, 15.849], [5.066, 2.506, 24.684], [9.438, 3.995, 18.811], [4.27, 0.659, 18.712], [1.123, 7.761, 24.325], [1.118, 0.76, 24.32], [6.184, 6.097, 20.305], [3.707, 9.506, 23.214], [7.513, 6.004, 24.746], [8.951, 2.511, 23.212], [1.748, 2.526, 17.526], [10.323, 9.519, 24.706], [3.701, 2.507, 23.208], [10.334, 1.177, 15.109], [6.424, 3.667, 19.338], [9.226, 5.453, 15.741], [7.98, 2.528, 18.992], [6.967, 1.023, 19.938], [6.363, 4.255, 24.314], [0.003, 0.95, 20.654], [8.96, 9.511, 23.226], [2.592, 7.759, 22.93], [4.998, 4.433, 20.453], [1.034, 5.826, 20.308], [9.134, 5.972, 21.106], [7.895, 2.62, 11.623], [1.766, 2.528, 12.612], [3.094, 4.246, 16.516], [2.645, 8.89, 11.42], [0.788, 9.756, 17.696], [7.882, 8.958, 15.802], [1.317, 4.678, 15.129], [6.238, 2.142, 15.435], [8.977, 7.996, 19.068], [1.187, 7.252, 14.222], [4.317, 6.814, 13.91], [1.632, 0.48, 19.662], [6.851, 7.711, 13.872], [7.497, 5.284, 14.058], [9.392, 0.682, 18.949], [2.012, 7.062, 9.613], [8.264, 2.632, 14.226], [8.511, 8.692, 12.312], [2.362, 5.662, 13.292], [10.235, 3.252, 16.289], [3.486, 4.375, 19.082], [7.886, 5.863, 18.891], [4.848, 9.238, 12.924], [1.337, 9.512, 14.567]]}, "structure_after_r2SCAN": {"cell_angstrom": [10.5, 10.5, 30.0], "elements": "O Si O O O O O O Si Si O O O Si O O O Si O O Si O O O Si Si O Si Si Si Si O O O O O O Si Si O Si O Si O O O O O Si Si O O O Si O O O Si O O Si O Si O O Si Si O O O O O Hf O O O Hf O O O O O O O O O Hf O Hf O O O O O O O Hf O O O O O Hf O Hf O O O Hf O Hf Hf Hf O O O Hf O Hf Hf O O O Hf Hf O Hf O Hf O O Hf O O O Hf O Hf Hf Hf O Hf O O Na O Na O La Na O La O O O O O La O Na O La La La O Na O Na", "tags": "110000110001111101010001101100011000100010010101110001001001010101101000212111222211222212122122111221111212222212121111211221222122111112122111111111111111111111111111", "positions_angstrom": [[9.994, 4.041, 12.126], [0.691, 1.255, 9.302], [7.84, 9.416, 5.72], [8.157, 5.403, 7.509], [1.144, 0.239, 5.966], [3.814, 4.537, 5.707], [7.587, 9.046, 10.18], [6.765, 0.956, 9.802], [5.002, 1.686, 6.242], [2.759, 5.348, 6.669], [5.724, 2.92, 5.496], [7.974, 10.578, 13.818], [4.942, 9.592, 10.239], [5.098, 8.062, 13.947], [6.386, 4.294, 11.968], [3.756, 3.729, 11.922], [7.448, 3.324, 9.017], [9.913, 5.482, 11.296], [1.737, 1.59, 8.088], [3.661, 0.905, 11.676], [8.158, 5.497, 5.881], [0.932, 2.723, 5.768], [3.029, 6.828, 6.088], [9.252, 5.062, 9.829], [1.051, 9.472, 11.216], [9.995, 9.21, 8.772], [10.402, 8.646, 10.264], [0.214, 2.623, 11.836], [6.322, 9.556, 6.286], [4.019, 7.942, 6.704], [8.679, 4.283, 8.559], [4.942, 5.577, 10.143], [8.902, 6.422, 12.12], [1.177, 5.092, 6.568], [6.14, 9.698, 7.903], [0.122, 8.522, 5.723], [9.669, 1.529, 12.411], [4.744, 5.787, 8.566], [5.435, 4.437, 5.95], [9.903, 0.354, 8.821], [5.093, 4.195, 11.09], [5.652, 0.36, 5.625], [0.051, 3.935, 6.346], [3.881, 2.073, 14.03], [9.838, 3.474, 7.741], [5.109, 2.996, 10.006], [8.956, 8.503, 7.759], [1.414, 0.304, 10.365], [3.975, 9.811, 11.522], [6.204, 2.29, 9.104], [4.578, 7.365, 8.14], [5.369, 8.294, 5.872], [9.338, 4.465, 5.392], [8.957, 1.348, 13.938], [8.583, 6.984, 5.481], [2.973, 9.179, 6.613], [0.245, 2.526, 10.19], [1.333, 9.26, 6.57], [5.412, 1.902, 7.787], [4.767, 8.613, 15.443], [9.041, 8.372, 6.137], [1.357, 6.363, 17.104], [1.845, 1.586, 6.469], [0.32, 9.583, 12.591], [5.596, 4.886, 7.513], [3.294, 2.233, 12.586], [6.396, 9.863, 9.532], [3.397, 1.702, 6.059], [0.932, 5.968, 11.16], [3.217, 5.222, 8.252], [0.969, 8.95, 8.127], [6.674, 5.241, 5.252], [5.836, 8.028, 23.961], [5.911, 9.461, 20.035], [9.793, 6.289, 24.334], [3.189, 6.424, 20.671], [7.419, 10.047, 18.851], [0.694, 3.038, 20.173], [1.735, 9.785, 24.381], [4.54, 9.777, 24.33], [2.053, 4.53, 22.557], [9.834, 4.541, 22.371], [3.464, 9.752, 20.794], [3.658, 2.661, 20.624], [1.735, 6.28, 24.375], [7.309, 1.031, 22.57], [5.835, 1.028, 23.957], [6.981, 9.782, 24.387], [9.855, 4.583, 20.266], [9.84, 1.032, 22.374], [6.231, 10.126, 17.243], [9.785, 2.793, 24.325], [2.059, 1.03, 22.566], [3.692, 8.09, 18.427], [4.59, 8.022, 22.372], [7.312, 8.035, 22.576], [4.178, 9.572, 17.131], [5.692, 4.228, 15.224], [8.917, 9.852, 20.693], [4.582, 4.527, 22.364], [1.729, 2.784, 24.376], [7.58, 2.55, 16.87], [4.67, 0.803, 20.246], [9.967, 8.63, 15.946], [2.205, 2.436, 18.897], [9.842, 8.046, 22.381], [0.738, 8.451, 19.008], [7.306, 4.536, 22.564], [3.173, 6.279, 22.848], [6.976, 2.782, 24.376], [8.424, 6.285, 22.86], [0.585, 4.534, 23.954], [1.957, 6.869, 18.856], [4.588, 1.024, 22.369], [2.524, 10.052, 16.302], [4.538, 6.273, 24.326], [4.625, 7.971, 20.307], [8.639, 2.8, 20.695], [9.659, 7.934, 20.138], [0.154, 6.791, 15.549], [4.534, 2.78, 24.323], [8.979, 4.319, 18.494], [3.815, 0.945, 18.425], [0.591, 8.035, 23.964], [0.586, 1.034, 23.959], [5.648, 6.351, 19.984], [3.175, 9.781, 22.853], [6.981, 6.278, 24.385], [8.419, 2.785, 22.851], [1.279, 2.621, 17.221], [9.791, 9.793, 24.345], [3.17, 2.781, 22.846], [10.039, 1.295, 15.13], [5.923, 3.942, 19.019], [8.924, 5.742, 15.452], [7.514, 2.854, 18.765], [6.527, 1.303, 19.656], [5.831, 4.529, 23.952], [-0.467, 1.204, 20.289], [8.428, 9.785, 22.865], [2.06, 8.033, 22.569], [4.46, 4.684, 20.108], [0.52, 6.16, 20.033], [8.601, 6.243, 20.739], [7.823, 2.694, 11.648], [1.668, 2.488, 12.503], [2.703, 4.45, 16.443], [2.6, 8.873, 11.265], [0.41, 10.395, 17.058], [7.655, 9.015, 15.654], [1.005, 4.81, 14.916], [5.98, 2.132, 15.268], [8.33, 8.251, 18.674], [1.252, 7.352, 14.043], [4.428, 6.649, 13.574], [1.15, 0.708, 19.321], [6.729, 7.887, 13.787], [7.049, 5.427, 13.973], [8.963, 0.965, 18.582], [2.025, 7.061, 9.639], [8.072, 2.729, 14.086], [8.541, 8.739, 12.332], [2.255, 5.602, 13.205], [9.818, 3.549, 16.1], [2.982, 4.53, 18.763], [7.347, 6.108, 18.588], [4.606, 9.268, 12.899], [1.915, 9.455, 14.224]]}, "run_times": ["melt and quench of 2 cells with the learned potential PET-MAD, 64 runs (168 atoms): 3,001 to 10,819 s each on 4 vCPUs (AMD EPYC, Intel Xeon).", "r²SCAN relaxation, 126 runs (168 atoms): 140 to 1,086 s each on 16 vCPUs (AMD EPYC, Intel Xeon).", "HSE06 single point, 4 runs (168 atoms): 629 to 934 s each on 16 vCPUs (AMD EPYC, Intel Xeon)."]}